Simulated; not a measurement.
{"formula": "BaSrBiMgO6", "space_group": "F-43m", "property": "magnetic ordering temperature, exchange couplings and magnons", "method": {"name": "r²SCAN linear response, with a classical Monte Carlo", "program": "The DFT code and UppASD 6.0.2"}, "notes": ["These values belong to the calculated collinear order, which may well not be the real one, and another order would have others.", "The spins are turned slightly, with all the electrons free to relax, and the energy is mapped on E = −Σ J e·e over pairs of unit vectors, so a positive J favours parallel spins.", "The Curie–Weiss temperature is much rougher than an ordering temperature, and can have the wrong sign where couplings compete.", "A coupling's neighbours are the number of such pairs that an atom of its first site has, on average.", "The values leave out spin–orbit coupling.", "The remaining notes are on the crystal's structure and ground state.", "r²SCAN can give a metal moments that are too large, or that the real one lacks, and can choose the wrong order."], "caution": "Some of these results are doubtful; see the notes after them.", "values": {"curie_temperature_K": 114, "mean_field_temperature_K": 151, "curie_weiss_temperature_K": 151, "model_keeps_the_order": true, "magnon_bandwidth_meV": 658, "spin_wave_stiffness_meV_Å2": 763, "exchange_stiffness_pJ_per_m": 2.2, "mean_spins_with_what_they_induce_μB": {"O": 0.17}, "chief_couplings": [{"pair": "O–O", "distance_Å": 2.9, "neighbours": 4, "J_meV": 3.5}, {"pair": "O–O", "distance_Å": 2.93, "neighbours": 4, "J_meV": 2.9}, {"pair": "O–O", "distance_Å": 4.11, "neighbours": 1, "J_meV": 0.8}, {"pair": "O–O", "distance_Å": 4.13, "neighbours": 4, "J_meV": 1.3}, {"pair": "O–O", "distance_Å": 4.15, "neighbours": 1, "J_meV": 8.0}, {"pair": "O–O", "distance_Å": 5.06, "neighbours": 16, "J_meV": -0.6}, {"pair": "O–O", "distance_Å": 5.84, "neighbours": 8, "J_meV": 1.3}, {"pair": "O–O", "distance_Å": 5.84, "neighbours": 4, "J_meV": 0.2}]}, "structure": {"cell": {"a": 8.257}, "sites": [["Ba", "4a", 0, 0, 0], ["Sr", "4b", 0.5, 0.5, 0.5], ["Bi", "4c", 0.25, 0.25, 0.25], ["Mg", "4d", 0.75, 0.75, 0.75], ["O", "24g", 0.5012, 0.25, 0.25]], "relaxed_in": "r²SCAN", "starting_structure": "a calculated one from the Alexandria database"}, "ground_state": {"method": "r²SCAN", "program": "dft", "energy_above_hull_meV_per_atom": 94, "magnetic_order": "ferromagnetic"}, "notes_on_the_results": {"notes": ["No d or f shell in it has a moment of over 0.25 μB, so the model takes the atoms with the largest moments for its spins. Such moments needn't act as rigid spins, so its temperatures may be far off.", "An oxide or a halide without a gap is often a false metal, whose couplings can be far from the real crystal's.", "In this calculation it is a metal.", "All of one atom's couplings add up to: O +38.9 meV. The model fades them out between 12 and 24 Å, and each sum is of the faded ones, though the chief couplings are given whole.", "In the model this order is stable against every small turn, so no spiral, canting or other order lies lower.", "Moments this small change their size as they turn, which the model leaves out, so the temperatures may be wrong by a factor of two or more. Couplings that oppose this order cancel 32% of those that favour it. The Monte Carlo's figure is sensitive to errors in that share.", "The magnons are from linear spin-wave theory without anisotropy. The higher magnons would be broadened by the electrons' spin flips. The model holds these small moments at a fixed size, so its magnons may be far off.", "The response is on a k-mesh of 729 points, with a smearing of 0.1 eV.", "A metal's distant couplings converge slowly. In our test on 142 metals of up to 16 atoms, by the force theorem, a k-mesh 1.5 times as fine, with the couplings faded out by 36 Å, changed the mean-field temperature by a median 1%. It changed those stiffnesses and magnon speeds that we would give as values by a median 3%, and one in ten by over 14%, and it reversed the order's stability against small turns in 9 of the metals.", "The remaining notes are on the crystal's structure and ground state.", "The crystal's carriers and moments are those of holes in its anions' p bands. A functional without exact exchange spreads such holes too far, and so can a hybrid on the same symmetric structure. A real crystal would probably trap them, on single anions or in bonds between two, and not be a magnetic metal."]}, "run_times": {"this_property": ["r²SCAN single point (10 atoms, 5×5×5 k-mesh, spin-polarised, light settings): 8 s on 4 vCPUs (Intel Xeon).", "r²SCAN single point with exchange couplings (10 atoms, 9×9×9 k-mesh, spin-polarised): 22 min on 4 vCPUs (Intel Xeon).", "UppASD, classical Heisenberg Monte Carlo temperature scan with the model's ground state and spin waves (6 spins and 7,434 couplings per cell, supercells of some thousands of spins): 6.8 min on 4 vCPUs (AMD EPYC).", "Together these used 1.9 vCPU-hours."]}}